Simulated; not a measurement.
{"formula": "W3MoSe4S4", "space_group": "P-6m2", "property": "Seebeck coefficient against doping and temperature", "of": {"carriers": "holes"}, "method": {"name": "Boltzmann equation at a constant relaxation time, on r²SCAN's bands with spin–orbit coupling and without rVV10", "program": "The DFT code and BoltzTraP2 26.3.1", "known_error": "In our tests on 18 doped crystals with gaps under 1 eV in r²SCAN, it missed 76 measured coefficients by 24 μV/K in the median, and nine in ten by under 100. Our checks add no k-points between the lines that a note describes, so a value can occasionally be off by several times what they show, above all where many bands cross near an edge, as in a supercell."}, "notes": ["Each mass is that of one parabolic band with as many holes and the same conductivity or Seebeck coefficient. Those are of the holes alone, and count the undoped crystal's own among them.", "While one sign of carrier conducts, the coefficient depends on how the relaxation time changes with energy, and not on its length. The second set of values has scattering in proportion to the density of states, which in doped crystals missed measurements by more, nearly always falling short, and sometimes had the wrong sign.", "Doping only moves the Fermi level in the static crystal's bands, which is crude at 10²¹ per cm³. Phonon drag and polarons are left out, and whether the crystal can be so doped or so heated isn't calculated.", "The remaining notes are on the crystal's structure and ground state.", "With spin–orbit coupling a gap in r²SCAN+rVV10 is usually too narrow, so it needn't be nearer the real one than the gap without."], "caution": "Some of these results are doubtful; see the notes after them.", "values": {"net_doping_per_cm3": [1e+18, 1e+19, 1e+20, 1e+21], "seebeck_coefficient_microvolt_per_K": {"300 K": [425, 230, 86, 31], "600 K": [516, 329, 158, 66], "900 K": [56, 374, 216, 99]}, "seebeck_coefficient_with_scattering_by_density_of_states_microvolt_per_K": {"300 K": [396, 196, 29, -1], "600 K": [458, 265, 89, 3], "900 K": [172, 306, 134, 16]}, "seebeck_coefficient_by_axis_microvolt_per_K": {"a": {"300 K": [424, 229, 86, 32], "600 K": [514, 326, 155, 65], "900 K": [50, 370, 212, 97]}, "c": {"300 K": [676, 459, 141, null], "600 K": [696, 497, 285, null], "900 K": [null, null, null, null]}}, "conductivity_over_relaxation_time_1e18_per_ohm_m_s": {"300 K": [0.042, 0.42, 3.4, 23], "600 K": [0.036, 0.35, 3.2, 22], "900 K": [0.092, 0.32, 2.9, 22]}, "conductivity_over_relaxation_time_by_axis_1e18_per_ohm_m_s": {"a": {"300 K": [0.064, 0.62, 5.1, 32], "600 K": [0.054, 0.53, 4.7, 31], "900 K": [0.14, 0.47, 4.2, 30]}, "c": {"300 K": [0.0003, 0.0038, 0.14, null], "600 K": [0.0013, 0.014, 0.2, null], "900 K": [null, null, null, null]}}, "undoped_seebeck_coefficient_microvolt_per_K": {"600 K": -198, "900 K": -160}, "undoped_seebeck_coefficient_with_scattering_by_density_of_states_microvolt_per_K": {"600 K": 54, "900 K": 1}, "undoped_seebeck_coefficient_by_axis_microvolt_per_K": {"a": {"600 K": -202, "900 K": -164}, "c": {"600 K": null, "900 K": null}}, "undoped_conductivity_over_relaxation_time_1e18_per_ohm_m_s": {"600 K": 0.0053, "900 K": 0.093}, "undoped_conductivity_over_relaxation_time_by_axis_1e18_per_ohm_m_s": {"a": {"600 K": 0.0079, "900 K": 0.14}, "c": {"600 K": null, "900 K": null}}, "undoped_carriers_of_each_sign_per_cm3": {"600 K": 5.8e+16, "900 K": 1.1e+18}, "fermi_level_below_the_valence_band_top_eV": {"300 K": [-0.07, -0.01, 0.1, 0.39], "600 K": [-0.2, -0.08, 0.08, 0.37], "900 K": [-0.31, -0.17, 0.03, 0.35]}, "conductivity_mass_in_electron_masses": {"300 K": [0.66, 0.68, 0.82, 1.2], "600 K": [0.78, 0.79, 0.89, 1.3], "900 K": [0.9, 0.91, 0.97, 1.3]}, "seebeck_mass_in_electron_masses": {"300 K": [0.59, 0.57, 0.65, 1.0], "600 K": [0.64, 0.64, 0.71, 1.1], "900 K": [0.73, 0.74, 0.79, 1.2]}, "highest_power_factor_over_relaxation_time_1e10_W_per_m_K2_s": {"300 K": 2.6, "600 K": 9.8, "900 K": 21}, "doping_at_that_power_factor_per_cm3": {"300 K": 1e+20, "600 K": 1e+21, "900 K": 1e+21}, "seebeck_coefficient_at_that_power_factor_microvolt_per_K": {"300 K": 86, "600 K": 66, "900 K": 99}, "with_a_coefficient_of_at_least_100_microvolt_per_K": {"highest_power_factor_over_relaxation_time_1e10_W_per_m_K2_s": {"300 K": null, "600 K": 8.5, "900 K": 21}, "doping_at_that_power_factor_per_cm3": {"300 K": null, "600 K": 3e+20, "900 K": 1e+21}, "seebeck_coefficient_at_that_power_factor_microvolt_per_K": {"300 K": null, "600 K": 101, "900 K": 100}}, "gap_of_these_bands_eV": 0.72}, "structure": {"cell": {"a": 3.232, "c": 25.639}, "sites": [["W", "1a", 0, 0, 0], ["W", "2h", "1/3", "2/3", 0.2501], ["Mo", "1b", 0, 0, 0.5], ["Se", "2h", "1/3", "2/3", 0.0659], ["Se", "2h", "1/3", "2/3", 0.4344], ["S", "2g", 0, 0, 0.19], ["S", "2g", 0, 0, 0.3103]], "relaxed_in": "r²SCAN+rVV10", "starting_structure": "a calculated one from the Alexandria database"}, "ground_state": {"method": "r²SCAN+rVV10", "program": "dft", "energy_above_hull_meV_per_atom": 14, "magnetic_order": "none"}, "notes_on_the_results": {"notes": ["The undoped crystal's own electrons and holes change the coefficient by 10 μV/K or more up to 10¹⁹ per cm³ at 900 K, and the second set's often at heavier doping and lower temperature too. Those values hang on the gap, and on giving electrons and holes the same relaxation time. r²SCAN usually makes a gap too narrow. HSE06 gives these bands a gap of 0.95 eV.", "The bands have a gap of 0.72 eV, against a gap of 0.87 eV without spin–orbit coupling.", "The sums count the calculated bands' states within 1.2 eV of the band edges, with BoltzTraP2's limit on the Fermi function's argument (fd._FD_XMAX) set to 60. For the second set, our script finds the mean squared velocity at each energy in bins of 0.005 meV, on up to eight randomly shifted k-meshes.", "BoltzTraP2 interpolated the bands from 184 k-points that symmetry leaves distinct, and misses further points near the edges by about 1 meV. The crystal's lattice planes lie up to 25.6 Å apart, so each k-point near a band edge was put on a line of 16 across the zone, at right angles to those planes. As a check, the sums were repeated with lines of half as many, and with a Fourier series that is smoother from one line to the next, each time with other random shifts. That changes the given tables of Seebeck coefficients and conductivities by 5% or less, with a coefficient's size taken as at least 86 μV/K and at most 500. Any that it changes by over 5%, or doesn't give, is null, as is an axis's coefficient wherever its conductivity is. So is any mass or power factor that rests on one, or itself changes by over 10%, or whose best doping isn't settled.", "The undoped values hang on the gap, and the coefficient above all on the assumption that electrons and holes have the same relaxation time. At 600 and 900 K the two sets disagree even in its sign, so the bands alone don't settle it. At 600 K they hold only for a perfect crystal, since a real one's defects can outnumber so few carriers. At 300 K so few carriers cross the gap that they aren't given.", "The values without an axis are for grains of all orientations side by side. It can conduct under 5% as well along c as it does at best, so the coefficient there is of little use, and a few carriers of the other sign can set it.", "The highest power factor is sought among the dopings of 10¹⁷ to 10²¹ per cm³ that give the coefficient the carriers' own sign, and leave the Fermi level within 0.5 eV of the gap. At 600 and 900 K it is still rising at one of those limits. At 300, 600 and 900 K its coefficient is under 100 μV/K in size, so the carriers' own conduction of heat would leave a poor thermoelectric.", "The remaining notes are on the crystal's structure and ground state.", "The crystal's relaxation began in space group P3m1 with 12 atoms in the primitive cell, and ended within 0.03 Å of the higher symmetry of space group P-6m2.", "At its size, the gap in r²SCAN+rVV10 is typically 20 to 40% too narrow, by our tests, and can be under half the real one."]}, "run_times": {"this_property": ["r²SCAN single point, 2 runs (12 atoms): 10 s (49 k-points) and 26 s (288 k-points) on 4 vCPUs (AMD EPYC).", "r²SCAN single point with band energies (12 atoms, 200 k-points, bands at 91 k-points): 18 s on 16 vCPUs (AMD EPYC).", "r²SCAN single point with band energies (12 atoms, 200 k-points, bands at 12 k-points): 26 s on 4 vCPUs (AMD EPYC).", "r²SCAN+SOC single point with band energies, 3 runs (12 atoms, 162 k-points): from 21 s (bands at 36 k-points) to 33 s (bands at 38 k-points) on 16 vCPUs, summing to 77 s.", "r²SCAN+SOC single point with band energies (12 atoms, 162 k-points, bands at 137 k-points): 2.3 min on 16 vCPUs (Intel Xeon).", "BoltzTraP2, band interpolation and Boltzmann transport, 3 runs (12 atoms, 20 bands): from 40 s (104 irreducible k-points) to 2.3 min (184 irreducible k-points) on 4 vCPUs (AMD EPYC), summing to 5.0 min.", "Together these used 86 vCPU-minutes."]}}